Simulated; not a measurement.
{"material": "amorphous SiO₂/largely crystalline HfO₂ with an oxide layer of 75% Ti and 25% Ce", "family": "dipole layers between amorphous silica and largely crystalline hafnia", "design": {"dopant": "Ti", "codopant": "Ce", "share": 25}, "added_cations_1e14_per_cm2": {"Ce": 1.81, "Ti": 5.44}, "method": "Learned potentials made this structure. NEP89 quenched the two films, and PET-MAD relaxed them, and then, with every mass set to 25 u, melted the middle of the stack at 5000 K, held it at 3200 K for 4.5 ps, cooled it to 1400 K in 9 ps and then to 100 K, and relaxed it. r²SCAN at 500 eV (PAW, Γ point, dipole correction) then relaxed it for up to 12 steps, towards 0.12 eV/Å. Atoms tagged 0 stayed where the potentials put them, and those tagged 2 moved as one body. The undoped stacks' and crystalline oxides' values were calculated beforehand in the DFT code, with the same PAW files. A threshold shift is the vacuum step of a blank, which is the same stack with a layer of HfO₂, less this stack's.", "check_against_measurements": "This method missed its check: for six elements, differences between mean shifts were 0.32 V off, where 0.25 was allowed and predicting no change gives 0.44. That supports a large change's direction, and not its size. The other quantities are unchecked. No measured shift was compared for Ce. Measured with Ti alone, in other stacks: about +0.25 V for 1 nm of its oxide (Maeng et al., Applied Physics Letters 96, 082905, 2010).", "limits": "There is no silicon channel, gate metal or fixed charge, and the layer was put at the interface by hand. The potentials have no explicit long-range electrostatics. PET-MAD's energies favour large dipoles more than r²SCAN's do, so it probably exaggerates differences between layers. The slab's free faces can set its gap. The melt's height is fixed by an assumed volume for each oxide, which the added thickness mostly repeats.", "note": "This is one small glass. Its step scatters from glass to glass by 0.6 to 1.2 V, depending on the layer, so only the mean of many is a prediction. A state's shares are as the DFT code divides it among the atoms, and another division would give other shares.", "zero_of_the_shifts": "The blank only adds HfO₂ to HfO₂, which should shift nothing, yet its vacuum step lies 0.26 ± 0.05 V from that of the stack with no layer, for an unknown cause. So the zero of these shifts is unsure by about that much, and those from the blank were mostly more negative than the measured ones.", "threshold_shift_of_all_cells_V": {"mean": -0.278, "standard_error": 0.061, "cells": 122, "mean_from_the_stack_with_no_layer": -0.015}, "left_out_of_the_mean_because": "the gap was under 0.2 eV", "r2SCAN": {"vacuum_step_hafnia_less_silica_eV": -3.439, "slab_gap_eV": 0.051, "highest_filled_state_shares": {"O": 0.94, "Si": 0.02, "Hf": 0.0, "Ti": 0.02, "Ce": 0.02}, "lowest_empty_state_shares": {"O": 0.05, "Si": 0.0, "Hf": 0.0, "Ti": 0.0, "Ce": 0.95}, "threshold_shift_V": 1.831, "largest_force_left_eV_per_angstrom": 0.068, "dopants": {"Ce": {"effective_coordination_number": 5.53, "oxygen_bond_angstrom": 2.28, "share_of_its_oxygens_on_Si": 0.31, "share_of_its_oxygens_on_Hf": 0.62}, "Ti": {"effective_coordination_number": 4.19, "oxygen_bond_angstrom": 1.859, "share_of_its_oxygens_on_Si": 0.25, "share_of_its_oxygens_on_Hf": 0.62}}, "Si_O_Si_bridges": 39, "oxygens_on_one_Si": 18, "O_O_bonds": 0}, "structure_from_the_learned_potentials": {"cell_angstrom": [10.5, 10.5, 29.0], "elements": "O O O Si O Si O Si O O O Si Si O Si O Si O O Si O O O Si Si O O O Si Si O Si O Si O Si O Si O Si O O Si O Si O O O O Si O O O O O O O O O O Si O Si O Si O O O O O Si O Hf Hf O Hf O O O O O O Hf O Hf Hf O Hf O Hf O O O O O Hf Hf Hf O O Hf O Hf O O O O Hf Hf O O O Hf O O O Hf O O Hf O O O Hf O O O O O O Hf O Hf O O O Hf O O Hf O O Hf O Ti Ti O Ti Ti O O O O O O Ti O O O O O Ce Ce Ti O O O O", "tags": "111010011010001111101001000000111001010101100100101101010011110010001110222112122122121111221112111212121121212122121122212221212111212212121221111111111111111111111111", "positions_angstrom": [[2.839, 5.877, 10.019], [3.308, 0.643, 11.701], [4.64, 10.383, 9.703], [3.048, 6.274, 8.462], [5.68, 5.652, 9.861], [3.704, 4.766, 5.996], [3.866, 1.414, 7.507], [3.437, 9.88, 10.666], [9.055, 7.382, 11.233], [5.513, 8.206, 5.382], [4.62, 2.651, 10.322], [8.765, 9.824, 6.315], [5.03, 0.634, 8.324], [2.208, 0.648, 5.558], [10.325, 8.355, 11.124], [8.569, 9.273, 14.497], [5.629, 7.081, 9.034], [5.195, 7.303, 14.283], [8.256, 1.415, 9.89], [8.962, 6.721, 6.506], [3.1, 5.871, 15.351], [8.94, 5.704, 7.785], [10.147, 10.12, 5.47], [2.563, 6.967, 11.23], [7.987, 1.631, 8.301], [7.657, 6.452, 5.535], [0.04, 3.918, 8.943], [5.44, 9.821, 7.432], [5.764, 9.775, 5.825], [8.961, 4.293, 8.582], [2.086, 9.969, 9.837], [4.824, 5.903, 15.01], [0.342, 1.327, 9.05], [3.611, 1.467, 5.907], [2.461, 5.691, 5.394], [1.844, 6.189, 16.317], [8.666, 0.412, 7.504], [8.422, 1.829, 11.446], [1.766, 6.825, 7.64], [0.726, 10.262, 9.077], [6.324, 6.992, 7.579], [8.158, 4.687, 9.927], [3.317, 2.194, 11.165], [6.371, 1.542, 8.374], [6.106, 6.777, 5.974], [9.9, 9.29, 18.086], [8.414, 3.063, 7.652], [5.112, 5.533, 5.571], [0.776, 10.148, 15.542], [1.471, 6.856, 6.031], [6.676, 7.876, 9.967], [10.109, 9.418, 9.902], [4.819, 0.511, 5.23], [10.102, 6.295, 18.297], [8.879, 8.308, 6.911], [3.543, 3.107, 12.48], [3.632, 4.993, 7.617], [3.628, 3.132, 5.584], [1.091, 7.433, 10.799], [9.941, 2.49, 11.315], [5.229, 8.836, 14.819], [2.142, 5.994, 17.918], [1.202, 9.896, 5.977], [1.726, 8.403, 5.497], [7.668, 10.495, 13.952], [1.096, 9.805, 7.581], [4.09, 7.516, 8.66], [7.354, 10.024, 5.498], [7.29, 2.855, 11.973], [1.937, 2.721, 10.494], [0.414, 2.658, 9.984], [10.402, 6.494, 5.764], [4.138, 9.579, 23.336], [9.395, 9.574, 23.348], [5.285, 0.826, 23.77], [3.017, 9.753, 19.669], [1.699, 4.4, 20.036], [0.359, 2.574, 21.951], [1.961, 7.792, 20.07], [5.611, 6.078, 21.951], [5.281, 4.329, 23.765], [6.987, 0.911, 20.035], [4.134, 6.076, 23.335], [8.141, 2.574, 21.765], [8.29, 2.663, 19.485], [1.476, 0.826, 22.233], [4.754, 9.132, 18.894], [10.337, 8.576, 14.411], [7.135, 7.81, 20.096], [8.504, 6.141, 19.719], [0.362, 9.576, 21.953], [8.136, 6.078, 21.764], [1.734, 0.821, 20.009], [9.761, 6.698, 14.353], [6.992, 4.379, 20.087], [1.471, 7.825, 22.229], [5.731, 4.61, 18.352], [3.128, 2.649, 19.563], [7.068, 3.062, 17.878], [2.845, 0.831, 23.709], [2.689, 4.382, 13.666], [0.038, 7.821, 23.763], [3.115, 5.952, 19.724], [5.281, 7.827, 23.767], [6.133, 9.885, 13.959], [2.89, 0.703, 16.824], [8.099, 0.827, 23.727], [6.144, 7.782, 18.046], [4.136, 2.576, 23.338], [1.322, 7.688, 16.022], [2.884, 6.073, 21.746], [8.214, 3.874, 15.282], [1.472, 4.324, 22.231], [2.89, 9.587, 21.748], [6.98, 5.732, 12.185], [5.616, 9.579, 21.956], [0.417, 4.32, 18.31], [4.29, 4.294, 19.955], [2.841, 4.328, 23.704], [9.393, 2.572, 23.348], [0.356, 6.073, 21.948], [7.334, 6.104, 18.114], [8.096, 7.827, 23.721], [6.726, 4.327, 22.247], [0.038, 4.323, 23.766], [8.235, 0.562, 12.515], [2.888, 2.574, 21.747], [1.685, 2.727, 18.137], [2.842, 7.828, 23.699], [5.526, 2.723, 15.264], [8.534, 9.596, 19.696], [9.52, 4.293, 19.798], [9.39, 6.072, 23.347], [3.663, 9.344, 14.87], [8.095, 4.326, 23.721], [8.145, 9.584, 21.765], [9.828, 4.817, 14.65], [0.042, 0.823, 23.768], [4.787, 6.496, 18.862], [6.73, 0.828, 22.25], [7.234, 9.552, 18.217], [5.615, 2.576, 21.957], [6.726, 7.827, 22.248], [0.704, 4.11, 13.534], [0.446, 7.909, 18.662], [5.777, 0.278, 18.636], [9.475, 0.921, 19.545], [7.144, 2.559, 15.936], [4.023, 2.217, 16.246], [0.184, 9.034, 12.57], [4.8, 4.819, 13.843], [0.672, 5.01, 16.211], [2.849, 3.083, 15.283], [5.461, 5.587, 16.456], [9.741, 7.904, 20.115], [2.382, 9.6, 16.121], [1.903, 9.229, 18.051], [4.249, 0.965, 19.632], [5.696, 8.598, 16.343], [4.236, 3.232, 17.799], [7.857, 1.121, 15.116], [5.682, 4.148, 11.555], [0.442, 0.909, 17.822], [7.629, 6.398, 10.686], [2.649, 6.125, 12.583], [5.613, 0.999, 17.096], [3.509, 8.363, 11.285], [9.679, 2.77, 17.772]]}, "structure_after_r2SCAN": {"cell_angstrom": [10.5, 10.5, 29.0], "elements": "O O O Si O Si O Si O O O Si Si O Si O Si O O Si O O O Si Si O O O Si Si O Si O Si O Si O Si O Si O O Si O Si O O O O Si O O O O O O O O O O Si O Si O Si O O O O O Si O Hf Hf O Hf O O O O O O Hf O Hf Hf O Hf O Hf O O O O O Hf Hf Hf O O Hf O Hf O O O O Hf Hf O O O Hf O O O Hf O O Hf O O O Hf O O O O O O Hf O Hf O O O Hf O O Hf O O Hf O Ti Ti O Ti Ti O O O O O O Ti O O O O O Ce Ce Ti O O O O", "tags": "111010011010001111101001000000111001010101100100101101010011110010001110222112122122121111221112111212121121212122121122212221212111212212121221111111111111111111111111", "positions_angstrom": [[2.815, 5.951, 10.049], [3.338, 0.776, 11.76], [4.622, 10.461, 9.724], [3.048, 6.274, 8.462], [5.722, 5.72, 9.883], [3.704, 4.766, 5.996], [3.866, 1.414, 7.507], [3.402, 10.035, 10.684], [9.094, 7.537, 11.226], [5.513, 8.206, 5.382], [4.737, 2.72, 10.464], [8.765, 9.824, 6.315], [5.03, 0.634, 8.324], [2.208, 0.648, 5.558], [10.317, 8.541, 11.014], [8.793, 9.808, 14.661], [5.639, 7.128, 9.024], [5.372, 7.822, 14.102], [8.304, 1.55, 9.892], [8.962, 6.721, 6.506], [3.288, 6.511, 15.186], [8.94, 5.704, 7.785], [10.147, 10.12, 5.47], [2.489, 7.165, 11.125], [7.987, 1.631, 8.301], [7.657, 6.452, 5.535], [0.04, 3.918, 8.943], [5.44, 9.821, 7.432], [5.764, 9.775, 5.825], [8.961, 4.293, 8.582], [2.038, 10.174, 9.89], [4.938, 6.399, 14.74], [0.37, 1.425, 8.929], [3.611, 1.467, 5.907], [2.461, 5.691, 5.394], [2.064, 6.912, 16.122], [8.666, 0.412, 7.504], [8.592, 1.999, 11.411], [1.766, 6.825, 7.64], [0.72, 10.366, 9.023], [6.324, 6.992, 7.579], [8.175, 4.733, 9.938], [3.363, 2.323, 11.206], [6.371, 1.542, 8.374], [6.106, 6.777, 5.974], [10.215, 10.197, 17.895], [8.414, 3.063, 7.652], [5.112, 5.533, 5.571], [1.048, 10.872, 15.302], [1.471, 6.856, 6.031], [6.673, 7.956, 9.948], [10.035, 9.59, 9.812], [4.819, 0.511, 5.23], [10.394, 7.194, 18.128], [8.879, 8.308, 6.911], [3.418, 3.314, 12.492], [3.632, 4.993, 7.617], [3.628, 3.132, 5.584], [1.068, 7.645, 10.568], [10.126, 2.565, 11.277], [5.415, 9.346, 14.635], [2.412, 6.779, 17.727], [1.202, 9.896, 5.977], [1.726, 8.403, 5.497], [7.887, 10.922, 13.92], [1.096, 9.805, 7.581], [4.09, 7.516, 8.66], [7.354, 10.024, 5.498], [7.494, 2.998, 12.039], [2.069, 2.769, 10.351], [0.525, 2.701, 9.908], [10.402, 6.494, 5.764], [4.542, 10.521, 23.132], [9.799, 10.516, 23.144], [5.689, 1.768, 23.566], [3.334, 10.652, 19.446], [2.073, 5.312, 19.865], [0.763, 3.516, 21.747], [2.318, 8.701, 19.881], [6.015, 7.02, 21.746], [5.685, 5.271, 23.561], [7.37, 1.808, 19.865], [4.538, 7.017, 23.131], [8.545, 3.516, 21.561], [8.637, 3.569, 19.262], [1.88, 1.768, 22.029], [5.106, 10.06, 18.752], [10.547, 9.132, 14.295], [7.488, 8.725, 19.894], [8.795, 7.008, 19.492], [0.766, 10.518, 21.748], [8.54, 7.02, 21.56], [2.085, 1.719, 19.802], [9.945, 7.283, 14.298], [7.365, 5.32, 19.867], [1.875, 8.767, 22.025], [6.045, 5.436, 18.05], [3.484, 3.554, 19.37], [7.335, 3.816, 17.726], [3.249, 1.773, 23.504], [2.682, 4.762, 13.531], [0.442, 8.762, 23.559], [3.463, 6.856, 19.494], [5.685, 8.768, 23.562], [6.361, 10.35, 13.798], [3.137, 1.432, 16.696], [8.503, 1.768, 23.522], [6.478, 8.7, 17.915], [4.54, 3.517, 23.133], [1.56, 8.422, 15.837], [3.288, 7.014, 21.542], [8.287, 4.449, 15.185], [1.876, 5.266, 22.026], [3.294, 10.529, 21.544], [7.135, 5.889, 12.184], [6.02, 10.521, 21.752], [0.76, 5.203, 18.156], [4.648, 5.213, 19.697], [3.246, 5.269, 23.5], [9.797, 3.514, 23.143], [0.76, 7.015, 21.743], [7.616, 6.992, 17.868], [8.5, 8.769, 23.517], [7.13, 5.269, 22.043], [0.442, 5.265, 23.561], [8.529, 0.742, 12.474], [3.293, 3.516, 21.543], [2.002, 3.596, 17.992], [3.246, 8.77, 23.494], [5.622, 3.249, 14.924], [8.882, 10.529, 19.48], [9.866, 5.194, 19.621], [9.794, 7.014, 23.142], [3.882, 9.93, 14.705], [8.499, 5.267, 23.517], [8.549, 10.526, 21.561], [9.908, 5.399, 14.595], [0.446, 1.765, 23.564], [5.068, 7.372, 18.503], [7.135, 1.769, 22.046], [7.552, 10.492, 18.014], [6.019, 3.518, 21.753], [7.13, 8.769, 22.044], [0.69, 4.464, 13.582], [0.736, 8.798, 18.508], [6.113, 1.207, 18.497], [9.842, 1.833, 19.332], [7.209, 3.102, 15.73], [4.223, 2.929, 16.092], [0.254, 9.302, 12.405], [4.768, 5.323, 13.573], [0.868, 5.769, 16.081], [2.92, 3.779, 15.317], [5.693, 5.999, 16.117], [10.078, 8.832, 19.952], [2.597, 10.306, 15.916], [2.195, 10.034, 17.858], [4.595, 1.864, 19.483], [5.917, 9.211, 16.16], [4.557, 3.972, 17.62], [7.989, 1.693, 14.948], [5.831, 4.236, 11.561], [0.79, 1.807, 17.593], [7.705, 6.506, 10.649], [2.411, 6.487, 12.57], [5.908, 1.801, 16.896], [3.472, 8.506, 11.252], [10.015, 3.66, 17.574]]}, "run_times": ["melt and quench of 2 cells with the learned potential PET-MAD, 64 runs (168 atoms): 2,931 to 5,860 s each on 4 vCPUs (AMD EPYC).", "r²SCAN relaxation, 128 runs (168 atoms): 215 to 11,271 s each on 16 vCPUs (AMD EPYC, Intel Xeon).", "HSE06 single point, 4 runs (168 atoms): 455 to 694 s each on 16 vCPUs (AMD EPYC)."]}